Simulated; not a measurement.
{"formula": "MgNb2O6", "space_group": "Pbcn", "property": "relaxed structure and ground state", "method": {"name": "BLYP", "program": "dft", "in_general": "The crystal is relaxed with density functional theory in a plane-wave PAW code, using BLYP, a GGA functional, with spin. DFT starts from a learned potential's guess (PET-MAD or PET-OMat) where that lies near the starting structure, and from the starting structure too where the guess goes far. A few collinear magnetic orders are tried wherever a moment survives, and the relaxation keeps the starting symmetry unless such an order lowers it. All this is at 0 K, for perfectly ordered crystals, without zero-point energy, spin–orbit coupling, a Hubbard U or long-range dispersion forces."}, "structure": {"cell": {"a": 14.415, "b": 5.853, "c": 5.117}, "sites": [["Mg", "4c", 0, 0.1643, 0.25], ["Nb", "8d", 0.1599, 0.3182, 0.7451], ["O", "8d", 0.079, 0.1193, 0.592], ["O", "8d", 0.0967, 0.3939, 0.0674], ["O", "8d", 0.2447, 0.3704, 0.4155]], "relaxed_in": "BLYP", "starting_structure": "a measured one from the Crystallography Open Database", "before_relaxation": {"space_group": "Pbcn", "cell": {"a": 14.188, "b": 5.7, "c": 5.033}, "sites": [["Mg", "4c", 0, 0.1688, 0.25], ["Nb", "8d", 0.1599, 0.3181, 0.7462], ["O", "8d", 0.0796, 0.1163, 0.5923], ["O", "8d", 0.0955, 0.3944, 0.0679], ["O", "8d", 0.244, 0.3778, 0.4167]]}}, "values": {"volume_Å3_per_atom": 11.99, "density_g_per_cm3": 4.71, "formation_energy_eV_per_atom": -2.904, "band_gap_eV": 3.55, "least_direct_gap_eV": 3.55, "magnetic_order": "none"}, "measured": ["Measured at an unlisted temperature: a = 14.188 Å, b = 5.700 Å and c = 5.033 Å (Pagola et al., Journal of Solid State Chemistry, 1997; COD 9012222). The relaxed volume is 6.1% larger. In the measured cell, the relaxed fractional coordinates put every atom within 0.05 Å of its measured place."], "notes_on_the_results": {"notes": ["Relaxed MgNb₂O₆: space group Pbcn, 36 atoms in the primitive cell, 11.99 Å³ per atom, 4.71 g/cm³", "Neighbours: Mg has 6 O (2 at 2.10, 2 at 2.15 and 2 at 2.17 Å) [MgO₆ octahedron, angles 80 to 103°]. Nb has 6 O at 1.82 to 2.36 Å [NbO₆ octahedron, uneven bonds, angles 76 to 106°]. O1 has 1 Nb at 1.82 Å and 2 Mg at 2.10 and 2.17 Å. O2 has 2 Nb at 1.94 and 2.12 Å and 1 Mg at 2.15 Å. O3 has 3 Nb (1 at 1.97, 1 at 2.10 and 1 at 2.36 Å, the nearest two 133° apart). The shortest Mg–Mg distance is 3.20 Å, Nb–Nb 3.33 Å and Mg–Nb 3.54 Å.", "Formation energy: −2.904 eV per atom, from hcp Mg (space group P6_3/mmc), bcc Nb (space group Im-3m) and O₂ molecules.", "Magnetism: no moments survive from a start with parallel spins.", "Band gap (BLYP): 3.55 eV, direct, at Γ."]}, "run_times": {"this_calculation": ["The learned potential PET-MAD, first guess at the structure, which DFT may not use (36 atoms): 94 s on 4 vCPUs (AMD EPYC).", "BLYP single point, 2 runs (36 atoms): 24 s (24 k-points, spin-polarised) and 34 s (100 k-points) on 4 vCPUs (AMD EPYC).", "BLYP relaxation (36 atoms, 24 k-points, 7 steps): 12 s on 16 vCPUs (Intel Xeon).", "BLYP single point with band energies (36 atoms, 24 k-points, bands at 47 k-points): 18 s on 16 vCPUs (Intel Xeon).", "BLYP single point with band energies (36 atoms, 24 k-points, bands at 19 k-points): 33 s on 4 vCPUs (AMD EPYC).", "Together these used 20 vCPU-minutes."]}}